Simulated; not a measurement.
{"formula": "YIrP", "space_group": "P2_13", "property": "optical response and colour of a metal", "method": {"name": "r²SCAN", "program": "dft", "known_error": "In our tests on 21 metals, its reflectance near 633 nm missed the measured one by 4 percentage points in the median, but by 19 to 28 in copper, TiN and AuAl₂, and in an earlier test by 38 in VN."}, "notes": ["The spectrum is that of independent particles, without local fields or spin–orbit coupling. The free electrons' damping isn't calculated, but taken as 0.1 eV. The transitions between bands are smeared by 0.1 eV, and their lifetimes, which would smooth peaks and dips, are left out.", "A reflectance is a flat surface's at normal incidence, and the colour is that of its mirror reflection in daylight. They and ε are means over polarisations. The film is free-standing and has that mean ε, and the sunlight is AM1.5G. The sphere is far smaller than the wavelength, and a value for a range is a mean over photon energy."], "caution": "Some of these results are doubtful; see the notes after them.", "values": {"unscreened_plasma_energy_of_free_electrons_eV": null, "lowest_plasmon_eV": null, "interband_onset_eV": null, "reflectance_percent": {"450 nm": 52, "550 nm": 49, "633 nm": 49, "650 nm": 49}, "permittivity_at_633_nm": {"ε1": 9.6, "ε2": 21}, "interband_ε2": {"0.5 eV": 42, "0.75 eV": 32, "1 eV": 23, "1.25 eV": 21, "1.5 eV": 16, "2 eV": 21, "3 eV": 13, "5 eV": 7.8}, "colour_CIELAB": {"L*": 76, "a*": -1, "b*": -3, "C*": 3}, "sunlight_absorbed_by_an_opaque_piece_percent": 50, "daylight_through_a_10_nm_film_percent": 21, "absorption_of_a_small_sphere_in_water_um2_per_um3": {"400 to 700 nm": 13, "700 to 1350 nm": 4.6}, "mean_interband_ε2_from_800_to_2500_nm": 26}, "structure": {"cell": {"a": 6.118}, "sites": [["Y", "4a", 0.0856, 0.0856, 0.0856], ["Ir", "4a", 0.4275, 0.4275, 0.4275], ["P", "4a", 0.8148, 0.8148, 0.8148]], "relaxed_in": "r²SCAN", "starting_structure": "a calculated one from the Alexandria database"}, "ground_state": {"method": "r²SCAN", "program": "dft", "energy_above_hull_meV_per_atom": 0, "magnetic_order": "none"}, "notes_on_the_results": {"notes": ["In this method it is a semimetal, whose few free carriers depend on how the Fermi level is smeared. Their plasma energy comes out about 1.1 eV, which is too rough to count as a value, and the plasmon gets none either.", "Up to 8 eV, the mean ε₂ of the transitions between bands has a local peak of 23 at 2.4 eV. It is already over 1 at 0.3 eV, the lowest energy that is looked at, so no onset is given.", "Between 0.5 and 5 eV, a small sphere of it in water absorbs with its most prominent peak at 4.08 eV, where its cross-section for each volume is 51 μm² per μm³ and ε is −0.46 + 7.3i. The sphere's plasmon needs ε₁ near −3.5 and a small ε₂."]}, "run_times": {"this_property": ["r²SCAN single point with independent-particle optics (12 atoms, 250 k-points, 175 bands, k·p interpolation between the k-points): 90 s on 4 vCPUs (AMD EPYC)."]}}